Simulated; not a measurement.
{"formula": "Fe2VS3", "space_group": "P2_1/m", "property": "band gap and magnetic moments under pressure", "method": {"name": "r²SCAN+rVV10, from cells of slightly less and more volume with the shape and atoms relaxed, at 0 K", "program": "dft", "known_error": "In our tests of r²SCAN on nine mostly stiff crystals without moments, the gap's dE/d ln V was on average 1.0 eV from the measured one and its dE/dP 7 meV per GPa, though a soft crystal's error per GPa can be many times that, and those tests say nothing of a magnet's slopes."}, "notes": ["Its molecules, chains or layers are only weakly bound to one another, so the modulus, and any slope per GPa, is rough.", "The remaining notes are on the crystal's structure and ground state.", "r²SCAN's large moments can open a gap in a chalcogenide or pnictide of Fe, Co or Ni that is really a metal, as FeSe is, though a real gap may also be over twice as wide.", "r²SCAN+rVV10 can choose the wrong magnetic order, or give one to a crystal that really has none.", "r²SCAN puts the magnetic metals Cr, Fe and Co too low in energy beside many of their compounds, so this crystal's energy above the hull may be too high."], "structure": {"cell": {"a": 6.791, "b": 3.439, "c": 9.193, "beta": 97.53}, "sites": [["Fe", "2e", 0.063, 0.25, 0.4284], ["Fe", "2e", 0.6236, 0.25, 0.0847], ["V", "2e", 0.2306, 0.25, 0.7107], ["S", "2e", 0.5599, 0.25, 0.8334], ["S", "2e", 0.7172, 0.25, 0.4771], ["S", "2e", 0.9455, 0.25, 0.1781]], "relaxed_in": "r²SCAN+rVV10", "starting_structure": "a guess, made by putting other elements into a known structure and scaling its cell"}, "values": {"gap_slope_with_pressure_meV_per_GPa": -36.8, "gap_slope_with_log_volume_eV": 1.03, "least_direct_gap_slope_with_log_volume_eV": 1.03, "log_moment_slope_with_log_volume": 0.27, "hydrostatic_bulk_modulus_GPa": 28.0}, "ground_state": {"method": "r²SCAN+rVV10", "program": "dft", "energy_above_hull_meV_per_atom": 78, "band_gap_eV": 0.35, "magnetic_order": "antiferromagnetic"}, "notes_on_the_results": {"notes": ["With 1% less and more volume (steps of 0.01 in ln V), and the shape and atoms relaxed, in the same magnetic order, the pressure changes by +0.30 and −0.26 GPa, which is a bulk modulus of 28.0 GPa. Each 1% of volume changes a by 0.55%, b by 0.15% and c by 0.38%, and the angles too.", "The r²SCAN+rVV10 gap changes by −10 meV when squeezed and by +10 meV when stretched, so dE/d ln V is 1.03 eV and dE/dP is −36.8 meV per GPa.", "The gap stays direct, so the least direct gap has nearly the same slope.", "The integral of the spin density's size, which is 1.45 μB per atom, changes by −0.27% when squeezed and by +0.26% when stretched, so d ln m/d ln V is 0.27."]}, "run_times": {"this_property": ["r²SCAN+rVV10 relaxation in a fixed cell, 7 runs (24 atoms, 84 k-points, spin-polarised): from 16 s (1 step) to 51 s (6 steps) on 16 vCPUs (Intel Xeon), summing to 3.9 min.", "r²SCAN+rVV10 single point with band energies, 3 runs (24 atoms, 84 k-points, bands at 44 k-points, spin-polarised): 19 to 37 s each on 16 vCPUs, summing to 83 s.", "Together these used 85 vCPU-minutes."]}}